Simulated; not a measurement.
{"formula": "Rb2MnBr4", "space_group": "I4/mmm", "property": "lattice thermal conductivity", "of": {"temperature_K": 300}, "method": {"name": "the phonons' Boltzmann equation with three-phonon, four-phonon and isotope scattering but none by spins, and wave-like tunnelling between branches, on forces from r²SCAN+U+rVV10", "program": "The DFT code, phono3py 4.13 and FourPhonon 1.3, with our own scripts for the force constants", "known_error": "In our tests near 300 K, some in PBEsol, crystals that were too anharmonic for this method or had imaginary modes came out at 0.3 to 4 times the measured value."}, "notes": ["The crystal is taken as perfectly ordered, and any mixing of its elements on one kind of site, as in a solid solution, would usually lower the conductivity, and greatly if their masses differ widely.", "An element's sites are numbered in the order in which the structure lists them.", "Wavevectors q are in the reciprocal axes of the conventional cell.", "The remaining notes are on the crystal's structure and ground state.", "In our tests on five chlorides and bromides, the gap in r²SCAN with a U was up to 1.5 eV too narrow.", "r²SCAN+U+rVV10 can choose the wrong magnetic order, or give one to a crystal that really has none."], "caution": "Some of these results are doubtful; see the notes after them.", "structure": {"cell": {"a": 5.307, "c": 16.857}, "sites": [["Rb", "4e", 0, 0, 0.3596], ["Mn", "2a", 0, 0, 0], ["Br", "4c", 0, 0.5, 0], ["Br", "4e", 0, 0, 0.1596]], "relaxed_in": "r²SCAN+U+rVV10 (U = 1.7 eV on Mn)", "starting_structure": "a calculated one from the Materials Project"}, "values": {"conductivity_W_per_m_K": null}, "ground_state": {"method": "r²SCAN+U+rVV10", "program": "dft", "energy_above_hull_meV_per_atom": 10, "magnetic_order": "antiferromagnetic"}, "notes_on_the_results": {"notes": ["The conductivity isn't settled, since at 300 K the calculated widths of its phonons are on average 19.0% of their frequencies, counting none as over 100%, and we trust this perturbation theory only up to 8%. Without four-phonon scattering, whose calculated rates are unsure once they are so high, the mean width would be 10.9%. The fitted force constants give no imaginary phonon.", "The solution itself came to 0.50 W/(m K), as a mean over directions. That and the figures below may be far off, and count as no values. In our tests, crystals that were too anharmonic mostly came out at 0.4 to 0.9 times their measured conductivities, but CuI at 4 times. The force constants were fitted to the forces in 50 randomly displaced supercells, with Born charges found by perturbation theory with PBEsol+U, on the crystal as relaxed in that, with a U of 3.9 eV on Mn.", "By direction, the solution came to 0.55 W/(m K) in the plane of a and b, and 0.40 along c.", "The forces are those of the antiferromagnetic state that was calculated, at 0 K. Its spins then have less symmetry than the crystal, so the fit averages the force constants over their domains, and misses the harmonic forces by 0.7%. Heat that the spins carry is left out, and so is their scattering of phonons. That scattering would lower the lattice's part, above all where the spins are disordered. In our test at 300 K, MnF₂, MnO and MnTe, and NiO and Fe₂O₃ with a U, came out at 0.7 to 1.4 times their measured conductivities, but Cr₂O₃ at 3.4 times.", "The heat capacity is 1.20 MJ/(m³ K). In displacements as large as classical thermal motion's, the cubic forces are 27% of the harmonic ones. The strongest bonds set that figure, which says little of a loosely held atom. Over all the modes, most of which carry little heat, the phonons' widths are on average 19.0% of their frequencies, and would be 10.9% without four-phonon scattering. Four-phonon collisions make 26% of the scattering of those that carry the heat.", "Half of the heat is carried by phonons below 31 cm⁻¹, and nine tenths below 155, in a spectrum that reaches 215. Half is carried by free paths of over 2.6 nm, in modes that hold 2.2% of the heat capacity. Half is carried by phonons that are faster than 1.8 km/s, and half by those that live longer than 1.4 ps. These medians follow whichever modes still carry the heat, so more scattering can raise them.", "By frequency, in steps of 20 cm⁻¹ from zero, the shares of the heat are 36, 18, 4, 4, 7, 10, 7, 5, 4 and 4%, with 2% above 200. By branch, counted from the lowest at each wavevector, the first 6 carry 18, 20, 16, 1, 0 and 1%, and the other 15 together 43%.", "These are the 8 modes with the largest shares of the heat on this mesh of 1,690 wavevectors, each with its number of equivalent wavevectors, its frequency, speed and lifetime, and their joint share: branch 3 at q = (1/13, 0, 1/5), ×8, 17 cm⁻¹, 2.7 km/s, 13 ps, 3.3%; branch 1 at q = (1/13, 0, 0), ×4, 5 cm⁻¹, 1.1 km/s, 120 ps, 3.3%; branch 3 at q = (1/13, 0, 0), ×4, 15 cm⁻¹, 3.0 km/s, 12 ps, 2.5%; branch 3 at q = (0, 0, 1/5), ×2, 13 cm⁻¹, 3.2 km/s, 26 ps, 2.3%; branch 2 at q = (1/13, 0, 1/5), ×8, 11 cm⁻¹, 1.9 km/s, 17 ps, 2.2%; branch 2 at q = (0, 0, 1/5), ×2, 4 cm⁻¹, 0.97 km/s, 270 ps, 2.2%; branch 1 at q = (0, 0, 1/5), ×2, 4 cm⁻¹, 0.97 km/s, 270 ps, 2.2%; branch 2 at q = (1/13, 1/13, 1/5), ×8, 14 cm⁻¹, 1.8 km/s, 12 ps, 1.3%. The modes nearest Γ also stand for the longer waves that the mesh misses, so their shares, and those of the lowest frequencies, depend on the mesh. The four-phonon rates are sampled at random, so the lifetime and share of a mode that is scattered mostly that way can be far off.", "It would be 30% higher without four-phonon scattering, the same with one isotope of each element, and 1% lower by relaxation times, which treat every collision as resisting the flow. Tunnelling between modes gives 29% of it, or 0.15 W/(m K), which is left out of the shares of the heat above. Our own correction for the longest sound waves, which phono3py's mesh samples poorly, gives 6% of the conductivity. In grains of 100 nm, whose walls scatter every phonon, it is 0.45 W/(m K), or 90% as much. That includes 0.15 W/(m K) of tunnelling, which was calculated again with the walls' scattering added to the modes' widths. Of the heat in those grains, tunnelling aside, half is carried below 53 cm⁻¹ and nine tenths below 163, and the lowest three branches carry 48%. With tunnelling, the conductivity within such a grain is 0.51 W/(m K) along a, 0.51 along b and 0.34 along c. Tunnelling isn't calculated again for the mean values without four-phonon scattering and with one isotope of each element, but is held at 0.15 W/(m K).", "By the fitted force constants, the lowest optical mode at Γ is 47 cm⁻¹, moving the atoms mostly perpendicular to c, with 50% of its kinetic energy on Br (40% on Br2 and 10% on Br1) and 46% on Rb; and the lowest mode of the waves that double the cell, at the zone-boundary point q = (0, 0, 1), is 13 cm⁻¹, moving the atoms mostly perpendicular to c, with 60% of its kinetic energy on Br (31% on Br1 and 29% on Br2), 30% on Rb and 10% on Mn. Under 40 cm⁻¹ the fit can be off by tens of cm⁻¹, and can hide a weak instability. A mode can be low because its atoms are heavy, so these shares needn't show which atom is held most loosely.", "At 300 K its phonons are strongly damped. Heat then also shifts their frequencies, which is left out, and can change the value by a third or more.", "A separate calculation of its harmonic spectrum, by frozen waves, found no imaginary mode at its own wavevectors."]}, "run_times": {"this_property": ["Drawing of randomly displaced supercells: 2 s on 4 vCPUs (Intel Xeon).", "r²SCAN+U+rVV10 single point, 54 runs (spin-polarised): from 8 s (42 atoms, 2 k-points) to 30 s (70 atoms, 4 k-points) on 16 vCPUs, summing to 17 min.", "PBEsol+U single point, 2 runs (14 atoms, spin-polarised): 9 s (3×3×3 k-mesh) and 20 s (90 k-points) on 4 vCPUs (AMD EPYC).", "PBEsol+U relaxation (14 atoms, 3×3×3 k-mesh, spin-polarised, 5 steps): 7 s on 16 vCPUs (AMD EPYC).", "PBEsol+U single point with band energies, 2 runs (14 atoms, 90 k-points, spin-polarised): 7 s (bands at 16 k-points) and 16 s (bands at 47 k-points) on 16 vCPUs (AMD EPYC).", "PBEsol+U DFPT permittivity and Born charges with their ground state (14 atoms, 3×3×3 k-mesh, further k-points of its own for the field's response, spin-polarised): 29 s on 16 vCPUs (AMD EPYC).", "phono3py and FourPhonon, phonon Boltzmann transport with three-phonon scattering and randomly sampled four-phonon processes, after a fit of force constants to given forces (7 atoms, 1,690 three-phonon q-points): 4.7 min on 16 vCPUs (AMD EPYC).", "Together these used 6.0 vCPU-hours."]}}